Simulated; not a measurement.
{"formula": "BaSrZnTe3", "space_group": "Pnma", "property": "orbital make-up of the electronic states", "method": {"name": "r²SCAN+rVV10, with Löwdin's projections of the states", "program": "our DFT code", "known_error": "In our tests on 61 crystals, our DFT code and VASP agreed within 0.05 eV on a centre and 1 point on a share nine times in ten, but another choice of orbitals often changes a share by 10 to 60% of itself, and typically moves a centre by 0.1 eV, or by 0.3 for an early metal's d and 0.7 for a metal's p."}, "notes": ["Our DFT code projects the states on free atoms' orbitals, made orthogonal by Löwdin's method, and our own script averages over energy, so counts and shares are approximate.", "A shell's centre is the mean energy of the middle 80% of its filled states, over all its element's atoms, and its marks are the means around their 10% and 90% points. Its count includes its share of the bonds, so a formally empty shell has one too.", "In our tests against measurement (in arXiv:1505.05245 and arXiv:2007.11150), r²SCAN put the d states of Zn and Cd 1.6 to 3.2 eV too high.", "Energies are from the valence-band top, and states are counted down to −17 eV. A shell may have gaps between its marks, so its centre is a mean and needn't be a level. Weight in a distant band can pull a mark far out, and the centre too.", "The shares of the highest filled and the lowest empty state are means over any states that are degenerate with them. Those within 0.3 eV can differ, since a flatter band nearby can outweigh that state.", "The empty d shells of Ba and Sr are projected on for the shares, and not for the counts.", "The d shells of Ba and Sr are wide enough to take in part of the neighbours' states, so their weight in the filled states can be too high.", "These states are calculated without spin–orbit coupling, which would split Ba 5p and Te 5p.", "The remaining notes are on the crystal's structure and ground state.", "The gap in r²SCAN+rVV10 is typically 20 to 30% too narrow, by our tests.", "With spin–orbit coupling a gap in r²SCAN+rVV10 is usually too narrow, so it needn't be nearer the real one than the gap without."], "caution": "Some of these results are doubtful; see the notes after them.", "structure": {"cell": {"a": 9.917, "b": 4.608, "c": 17.998}, "sites": [["Ba", "4c", 0.0797, 0.25, 0.206], ["Sr", "4c", 0.2763, 0.25, 0.9581], ["Zn", "4c", 0.1418, 0.25, 0.6347], ["Te", "4c", 0.1866, 0.25, 0.78], ["Te", "4c", 0.3683, 0.25, 0.559], ["Te", "4c", 0.4969, 0.25, 0.1017]], "relaxed_in": "r²SCAN+rVV10", "starting_structure": "a calculated one from the Open Quantum Materials Database"}, "values": {"filled_shells": {"Ba 5p": {"electrons_per_atom": 6.0, "centre_eV": -12.87, "lower_mark_eV": -13.0, "upper_mark_eV": -12.3}, "Zn 3d": {"electrons_per_atom": 10.0, "centre_eV": -6.78, "lower_mark_eV": -6.9, "upper_mark_eV": -6.7}, "Te 5s": {"electrons_per_atom": 1.9, "centre_eV": -10.19, "lower_mark_eV": -10.8, "upper_mark_eV": -8.7}, "Te 5p": {"electrons_per_atom": 5.3, "centre_eV": -1.6, "lower_mark_eV": -3.4, "upper_mark_eV": -0.5}}, "shares_within_0.3_eV_of_the_valence_band_top_percent": {"Te 5p": 91, "Ba 5d": 3, "Sr 4d": 2, "Zn 3d": 1, "the rest": 3}, "shares_within_0.3_eV_of_the_conduction_band_bottom_percent": {"Ba 5d": 19, "Sr 4d": 18, "Te 5p": 12, "Te 5s": 4, "the rest": 47}, "shares_of_the_highest_filled_state_percent": {"Te 5p": 93, "Ba 5d": 1, "Zn 3d": 1, "the rest": 4}, "shares_of_the_lowest_empty_state_percent": {"Ba 5d": 29, "Sr 4d": 25, "Te 5p": 8, "Te 5s": 2, "the rest": 36}}, "ground_state": {"method": "r²SCAN+rVV10", "program": "our DFT code", "energy_above_hull_meV_per_atom": 39, "magnetic_order": "none"}, "notes_on_the_results": {"notes": ["The highest energy at which Ba 5p holds most of the states is −12.68 eV, and the next band begins 1.60 eV above that.", "The rest of the states lies in shells that aren't named, such as most elements' outer s, or in no orbital, as between the atoms. At the conduction-band bottom it is so large that the named shells are a poor description. Most metals' empty p shells aren't projected on, so their neighbours' counts and shares take in part of that weight.", "The remaining notes are on the crystal's structure and ground state.", "The ground state's band edges weren't searched for again with spin–orbit coupling, so its gap with that may be too wide."]}, "run_times": {"this_property": ["Our DFT code, r²SCAN+rVV10 single point with density of states, 2 runs (24 atoms, 54 k-points, 288-point k-mesh for the density of states): 2.5 to 2.9 min each on 16 vCPUs (AMD EPYC).", "Of these, the runs added for the analysis of the shells (methods run: r²SCAN+rVV10) used 47 vCPU-minutes.", "Of these, the runs added for the analysis of the band edges (methods run: r²SCAN+rVV10) used 40 vCPU-minutes.", "A calculation may also rest on runs that weren't added for it."]}}